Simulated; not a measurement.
{"step": "CCHCHO* → CHCHC* + O*", "face": "Pt(111)", "about": "Part of a network of reactions for the thermal atomic layer deposition of Pt on itself. The slab was cut from the crystal at rev-vdW-DF2's lattice (a = 3.954 Å), and is 6.8 Å thick, with its lowest 50% of atoms held. In rev-vdW-DF2's tests of this slab with Cl, CO and an adatom, a finer k-mesh than the energies' moved an energy of adsorption by up to 0.02 eV (1.5%), a wider cell (where the site was the same) by 0.03 eV (1.7%), and more held layers by 0.04 eV (2.7%), where the percentages are of those energies' mean size.", "method": "Plane-wave PAW DFT in our DFT code. rev-vdW-DF2 made the structures and vibrations, from starts that learned potentials proposed, and r²SCAN+rVV10, optB88-vdW and RPBE are single points on those structures. optB88-vdW is close kin to rev-vdW-DF2, so their agreement shows little, and RPBE has no dispersion, so it binds large fragments too weakly. A star marks what is adsorbed. Each fragment is alone in its cell on a clean face, where a film that grows is crowded and rough. Energies are electronic, with no zero-point energy unless they say so. The slab is Pt76, with its lowest 38 atoms held, in a cell of 1.29 nm² by 22.5 Å, with a dipole correction. Its k-mesh is 2×2 shifted for structures and 3×3 shifted for energies, which are extrapolated from a Gaussian smearing of 0.2 eV. Each energy had a search for lower electronic states. rev-vdW-DF2's also tested for a magnet, and the other methods have spin only where it found one. Wavenumbers are with the slab held still, so by the reduced mass the stretch of a bond to one of its atoms is too low, by up to about half where that atom is much the lighter. Reactants and products are each at their lowest found, and apart, from runs that aren't among those timed here. Atoms count as bonded within 1.22 times the sum of their covalent radii plus 0.1 Å, and hollows of different stacking aren't told apart.", "search": "The learned potential PET-MAD began 18 scans and 40 guesses with the bonds half made, and refined the lowest, which it also tried at 24 other places. Another learned potential climbed from 32 copies of the lowest tops. DFT tried 2 of the lowest paths, and a lower one may exist. Moves between sites and conformers are taken to be faster than the step. One calculator jumped between all these structures, which is the likely cause of any warning on its trajectory's energy.", "known_errors": ["Against 15 barriers of small molecules on Ru, Rh, Ir and NiAl, derived from measurements (three are those of functionals that match molecular beams, one of them RPBE), the mean absolute error was 0.41 eV (46% of the mean size) in rev-vdW-DF2, 0.50 (55%) in r²SCAN+rVV10, 0.35 (39%) in optB88-vdW and 0.16 (18%) in RPBE. On average rev-vdW-DF2 put the 7 from the gas 0.56 eV (77%) too low, the 5 splittings on the surface 0.29 eV (31%) too low and the 3 recombinations 0.28 eV (22%) too high. In rev-vdW-DF2, 29 differences between them of over 0.2 eV (0.87 on average) were 58% off, and 86% had the right sign. So rev-vdW-DF2 missed our pass mark (0.2 eV and 25%, with differences under 50% off and 85% right in sign). RPBE met it. Trends between faces are barely tested. No measured case had a halogen, a precursor or a large ligand, or was on Mo or a silicide.", "A random 162 steps were searched again on PET-MAD alone, about three times as hard and from another seed. In rev-vdW-DF2 its top was over 0.1 eV lower (about 14% of a typical barrier) in 24, and that much higher in 11. Only 10 of the lower ones were converged saddles that lead to the products, and those were at most 0.5 eV lower.", "As a test of the program alone, VASP made r²SCAN+rVV10 single points on the same structures for 1099 steps of smaller fragments without spin. Its barriers differed from our DFT code's by a mean 0.004 eV (0.6% of their mean size), and by at most 0.03."], "outcome": "The top is a saddle that was converged on DFT's forces, with a negative curvature along its mode. DFT relaxations from its two sides gave the structures before and after it. Those could stop at 0.05 eV/Å, so either may be a shelf and no true minimum.", "top_above_the_reactants_eV": {"rev-vdW-DF2": 2.01, "r²SCAN+rVV10": 2.01, "optB88-vdW": 2.06, "RPBE": 2.22, "range": "0.21 eV, 10% of their mean size (0.05 eV without RPBE)"}, "reaction_energy_eV": {"rev-vdW-DF2": 0.84, "r²SCAN+rVV10": 0.65, "optB88-vdW": 0.93, "RPBE": 1.1, "range": "0.45 eV, 51% of their mean size (0.28 eV without RPBE)", "signs": "agree"}, "rates": {"about": "By transition-state theory, at kT/h over the highest in free energy of the top and the two sides, with no tunnelling, diffusion or count of equivalent paths. Where two fragments meet, a constant is per site, and is to be multiplied by both coverages. The adsorbate's atoms vibrate harmonically on a rigid slab, with imaginary modes and those under 50 cm⁻¹ raised to that, which understates the entropy of what is loosely bound.", "°C": [200, 300, 400], "forward": {"rev-vdW-DF2_zero_point_change_to_the_top_eV": -0.08, "rev-vdW-DF2_prefactor_over_the_top_at_300_°C_per_s": "3.6e+12", "log10_rate_constant_per_s": {"rev-vdW-DF2": [-8.0, -4.3, -1.8], "r²SCAN+rVV10": [-8.0, -4.3, -1.8], "optB88-vdW": [-8.6, -4.8, -2.2], "RPBE": [-10.3, -6.2, -3.4], "range": [2.3, 1.9, 1.6], "range_without_RPBE": [0.6, 0.5, 0.4]}}, "backward": {"rev-vdW-DF2_zero_point_change_to_the_top_eV": -0.04, "rev-vdW-DF2_prefactor_over_the_top_at_300_°C_per_s": "1.0e+13", "log10_rate_constant_per_s": {"rev-vdW-DF2": [0.9, 3.1, 4.6], "r²SCAN+rVV10": [-1.1, 1.4, 3.1], "optB88-vdW": [1.3, 3.4, 4.8], "RPBE": [1.4, 3.5, 4.9], "range": [2.5, 2.1, 1.8], "range_without_RPBE": [2.4, 2.0, 1.7]}}}, "in_rev-vdW-DF2": {"apart": {"CCHCHO*": "C to 3 Pt; C to 1 Pt; O to 1 Pt", "CHCHC*": "C to 3 Pt; C to 1 Pt; C to 2 Pt", "O*": "O to 3 Pt"}, "along_the_path": {"before": {"eV_against_the_top_on_the_structures_mesh": -1.32, "parting_C4–O6_Å": 1.38, "bonded": "C to 3 Pt; C to 1 Pt (×2); O to 2 Pt"}, "top": {"eV_against_the_top_on_the_structures_mesh": 0.0, "parting_C4–O6_Å": 2.51, "bonded": "C to 3 Pt; C to 1 Pt (×2); O to 2 Pt"}, "after": {"eV_against_the_top_on_the_structures_mesh": -0.42, "parting_C4–O6_Å": 3.78, "bonded": "C to 3 Pt; C to 1 Pt; C to 2 Pt; O to 3 Pt"}}, "at_the_top": {"bonds_to_the_slab_Å": {"C1–Pt(s)": [1.97, 1.98, 2.07], "C2–Pt(s)": [2.26], "C4–Pt(s)": [1.96], "O6–Pt(s)": [1.97, 2.06]}, "own_bonds_Å": {"C1–C2": 1.45, "C2–H3": 1.1, "C2–C4": 1.43, "C4–H5": 1.1}, "bader_charge_e": -0.78, "bader_charges_e": {"C1": -0.23, "C2": -0.03, "H3": 0.09, "C4": -0.03, "H5": 0.09, "O6": -0.67}, "work_function_eV": {"clean": 5.95, "with_it": 5.49}, "d_band_centre_of_the_bonded_atoms_when_clean_eV": -2.18, "largest_move_of_a_slab_atom_Å": 0.24, "wavenumbers_cm-1": "180i 145 273 302 366 431 460 483 566 667 736 863 1025 1108 1177 1283 3019 3040", "structure_Å": "C1 0.00 0.00 1.03; C2 -0.96 0.46 2.02; H3 -0.62 0.97 2.92; C4 -2.33 0.07 1.88; H5 -2.99 0.15 2.75; O6 -1.71 -2.34 1.51; Pt(s) -0.45 -1.65 0.04; Pt(s) -0.96 1.54 0.03; Pt(s) 1.77 0.25 0.20; Pt(s) -3.16 -0.19 0.12; Pt(s) -2.80 -3.21 0.11"}}, "run_times": ["a search for a fragment's poses with the learned potential PET-MAD (82 atoms): 591 s on 16 vCPUs (AMD EPYC).", "a search for a step's saddles with the learned potential PET-MAD (82 atoms): 1,729 s on 16 vCPUs (AMD EPYC).", "rev-vdW-DF2 search for a saddle and its ends in our DFT code, with the learned potential PET-MAD choosing the steps (82 atoms): 682 s on 16 vCPUs (AMD EPYC).", "rev-vdW-DF2 relaxation of a slab in our DFT code (76 atoms): 85 s on 16 vCPUs (Intel Xeon).", "rev-vdW-DF2 single point on a slab in our DFT code, with a search for lower electronic states, 3 runs (76 to 82 atoms): 46 to 482 s each on 16 vCPUs (AMD EPYC, Intel Xeon).", "r²SCAN+rVV10 single point on a slab in our DFT code, with a search for lower electronic states, 2 runs (76 to 82 atoms): 194 to 208 s each on 16 vCPUs (AMD EPYC).", "optB88-vdW single point on a slab in our DFT code, with a search for lower electronic states, 2 runs (76 to 82 atoms): 71 to 136 s each on 16 vCPUs (AMD EPYC).", "RPBE single point on a slab in our DFT code, with a search for lower electronic states, 2 runs (76 to 82 atoms): 70 to 78 s each on 16 vCPUs (AMD EPYC).", "searches for saddles and their ends with a learned potential, and not DFT (82 atoms): 18 s on one shared H100.", "rev-vdW-DF2 force constants of an adsorbate by finite differences in our DFT code (82 atoms): 1,461 s on 16 vCPUs (Intel Xeon)."]}